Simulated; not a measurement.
{"formula": "Ni8PdS8", "space_group": "Fm-3m", "property": "relaxed structure and formation energy", "method": {"name": "r²SCAN", "program": "dft", "known_error": "On compounds other than oxides and halides in our tests, it missed measured formation enthalpies by 0.06 eV per atom and volumes by 1.6% on average. Its competing phases and elements may have used any of our builds. Put on one zero, their energies agreed within 0.13 meV per atom in nine of ten, but about one magnetic run in fifty ended in another state."}, "notes": ["A learned potential took the relaxation's first steps, and DFT finished it. No distortion of lower symmetry was looked for, except any that an order of spins or orbitals brings, so the crystal may be unstable against one.", "The hull is built from a list of measured and predicted phases of these elements, in the same method. Most of those were relaxed by a learned potential and then loosely by DFT, which in a few left the potential's cell as it was.", "In our tests the cohesive energies of 22 transition metals missed by 0.4 eV per atom on average, and a compound carries its elements' errors in proportion.", "The states at the Fermi level are averaged over about 0.1 eV.", "A label such as S1 counts that element's sites, in the structure's order.", "Our list of phases has no other structure of this formula, so none was compared.", "This is the lowest state found from seven collinear starts."], "structure": {"cell": {"a": 10.12}, "sites": [["Ni", "32f", 0.3719, 0.3719, 0.3719], ["Pd", "4a", 0, 0, 0], ["S", "8c", 0.25, 0.25, 0.25], ["S", "24e", 0.2515, 0, 0]], "relaxed_in": "r²SCAN", "before_relaxation": {"source": "a calculated one from the Open Quantum Materials Database", "space_group": "Fm-3m", "cell": {"a": 10.169}, "sites": [["Ni", "32f", 0.3721, 0.3721, 0.3721], ["Pd", "4a", 0, 0, 0], ["S", "8c", 0.25, 0.25, 0.25], ["S", "24e", 0.2494, 0, 0]]}}, "values": {"formation_energy_eV_per_atom": -0.446, "energy_above_hull_meV_per_atom": 23, "cohesive_energy_eV_per_atom": 4.27, "band_gap_eV": 0.0, "states_at_fermi_level_per_eV_per_atom": 0.9, "unenhanced_sommerfeld_coefficient_mJ_per_K2_per_mol_of_atoms": 2.12, "density_g_per_cm3": 5.34, "volume_Å3_per_atom": 15.24, "magnetic_order": "none", "dimensions_of_bonding": 3, "is_polar": false, "nearest_neighbours_Å": {"Ni–S": 2.14, "Pd–S": 2.54}, "neighbours": {"Ni": "4 S (1 at 2.14 and 3 at 2.20 Å) and 3 Ni at 2.59 Å [NiS₄ tetrahedron]", "Pd": "6 S at 2.54 Å [PdS₆ octahedron]", "S1": "4 Ni at 2.14 Å", "S2": "4 Ni at 2.20 Å and 1 Pd at 2.54 Å"}, "lowest_mixture_of_other_formulas": [{"formula": "NiS", "space_group": "P6_3/mmc", "share_of_atoms": 0.549, "formation_energy_eV_per_atom": -0.486}, {"formula": "Ni3S2", "space_group": "R32", "share_of_atoms": 0.294, "formation_energy_eV_per_atom": -0.432, "structure_is_from": "the Materials Project"}, {"formula": "NiPd3S4", "space_group": "P4_2/m", "share_of_atoms": 0.157, "formation_energy_eV_per_atom": -0.482, "structure_is_from": "our own calculations"}], "energy_above_that_mixture_meV_per_atom": 23}, "notes_on_the_results": {"notes": ["Through its 4 S, Ni shares edges with 3 Ni, and corners with 6 Ni (Ni–S–Ni 109 to 113°) and 3 Pd. Through its 6 S, Pd shares corners with 24 Ni.", "The formation energy is relative to ferromagnetic fcc Ni, fcc Pd (ferromagnetic in r²SCAN, unlike the real metal; the moments lower that metal by about 10 meV per Pd atom) and orthorhombic S₈.", "The relaxed crystal is itself among the listed phases, one from OQMD."]}, "run_times": {"relaxation_and_ground_state": ["The learned potential PET-OMat, first guess at the structure, which DFT may not use (17 atoms): 14 s on 4 vCPUs (AMD EPYC).", "r²SCAN single point, 2 runs (17 atoms): 13 s (7×7×7 k-mesh) and 16 s (4×4×4 k-mesh, spin-polarised) on 4 vCPUs (Intel Xeon 6975P-C).", "r²SCAN relaxation (17 atoms, 6×6×6 k-mesh, 5 steps): 27 s on 4 vCPUs (Intel Xeon 6975P-C).", "r²SCAN single point, 5 runs (17 atoms, 6×6×6 k-mesh, light settings): from 11 s to 27 s (spin-polarised) on 4 vCPUs (AMD EPYC), summing to 85 s.", "r²SCAN single point, 6 runs (spin-polarised): from 11 s (17 atoms, 6×6×6 k-mesh, light settings) to 26 s (34 atoms, 108 k-points, light settings) on 16 vCPUs (AMD EPYC), summing to 1.7 min.", "r²SCAN relaxation, 2 runs (17 atoms, 4 steps): 9 s (7×7×7 k-mesh) and 11 s (6×6×6 k-mesh, spin-polarised) on 16 vCPUs (AMD EPYC).", "r²SCAN single point with band energies (17 atoms, 6×6×6 k-mesh, bands at 47 k-points): 21 s on 4 vCPUs (Intel Xeon 6975P-C).", "Together these used 45 vCPU-minutes."]}}